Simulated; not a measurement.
{"formula": "GdIr3B2", "space_group": "P6/mmm", "property": "Mössbauer parameters", "of": {"nucleus": "193Ir"}, "method": {"name": "r²SCAN", "program": "dft", "known_error": "These runs use the DFT code's usual PAW data, as the ground state did."}, "notes": ["The hyperfine field rests on the calculated magnetic order, leaves out its orbital and dipolar parts, which can be as large, and isn't given as a value. It has hardly been tested at this nucleus, and may be several times off.", "Spin–orbit coupling is left out, which can move the gradients at and beside Gd and Ir. In our tests it moved some heavy elements' by next to nothing, and Bi's in Bi₂Se₃ by over half.", "The gradients are those of the magnetic state, whose order, uneven filling of the orbitals or slight distortion can give a site a gradient or an asymmetry that the structure's symmetry forbids.", "The remaining notes are on the crystal's structure and ground state.", "r²SCAN can choose the wrong magnetic order in a metal."], "caution": "The crystal's structure or ground state is in some doubt; see the notes after the results.", "values": {"sites": {"Ir": {"isomer_shift_mm_per_s": -0.14, "quadrupole_splitting_mm_per_s": 0.9, "Vzz_1e21_V_per_m2": 5.76, "asymmetry": 0.23, "Vzz_axis": "along c", "contact_hyperfine_field_T": null}}}, "structure": {"cell": {"a": 5.612, "c": 2.945}, "sites": [["Gd", "1a", 0, 0, 0], ["Ir", "3g", 0.5, 0, 0.5], ["B", "2c", "1/3", "2/3", 0]], "relaxed_in": "r²SCAN", "starting_structure": "a calculated one from the Materials Project"}, "ground_state": {"method": "r²SCAN", "program": "dft", "energy_above_hull_meV_per_atom": 10, "magnetic_order": "ferromagnetic", "kind_of_order_is_decided_in_this_method": false}, "notes_on_the_results": {"notes": ["The parameters are for atoms at rest. Velocities are for the γ ray of 73 keV. The splitting has the sign of eQVzz, for the ground level's tabulated quadrupole moment Q of +751 mb (Stone, IAEA, INDC(NDS)-0833, 2021).", "At Ir the calculation gives a contact hyperfine field of −18.0 T, counted as positive along the crystal's net spin moment.", "By Löwdin's projections in the DFT code, Ir's d orbitals hold 7.84 electrons, and dxy + dx²−y² − (dxz + dyz)/2 − dz² is +0.13, with z along the axis of Vzz. These counts move charge from anions to cations, so they compare only between sites with like neighbours, and to about 0.03 electron. A positive imbalance makes Vzz more positive, but uneven p orbitals, which aren't counted, often outweigh it.", "The isomer shift is against Ir metal, from the density at the nucleus by a straight line that is fitted to the measured shifts of 7 sites. So few sites make the known error itself unsure, and five of them are complex ions, which we calculated in salts of our own choice.", "The remaining notes are on the crystal's structure and ground state.", "The magnetic order is undecided, since the lowest states are too close to rank with confidence."]}, "run_times": {"this_property": ["r²SCAN single point with electric field gradients (6 atoms, 6,300 k-points, spin-polarised): 1.7 min on 4 vCPUs (Intel Xeon).", "r²SCAN single point with electric field gradients on a coarser k-mesh as a check (6 atoms, 3,168 k-points, spin-polarised): 55 s on 4 vCPUs (Intel Xeon).", "r²SCAN single point (6 atoms, 1,377 k-points, spin-polarised): 53 s on 4 vCPUs (AMD EPYC).", "Together these used 14 vCPU-minutes."]}}